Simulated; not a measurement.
{"formula": "Ti2Pd2GaAl", "space_group": "P-6m2", "property": "orbital make-up of the electronic states", "method": {"name": "r²SCAN, with Löwdin's projections of the states", "program": "our DFT code", "known_error": "In our tests on 61 crystals, our DFT code and VASP agreed within 0.05 eV on a centre and 1 point on a share nine times in ten, but another choice of orbitals often changes a share by 10 to 60% of itself, and typically moves a centre by 0.1 eV, or by 0.3 for an early metal's d and 0.7 for a metal's p."}, "notes": ["Our DFT code projects the states on free atoms' orbitals, made orthogonal by Löwdin's method, and our own script averages over energy, so counts and shares are approximate.", "A shell's centre is the mean energy of the middle 80% of its filled states, over all its element's atoms, and its marks are the means around their 10% and 90% points. Its count includes its share of the bonds, so a formally empty shell has one too.", "Energies are from the Fermi level, and states are counted down to −12 eV, or −17 for Ti 3d, Ga 4s, Ga 4p and Al 3p. A shell may have gaps between its marks, so its centre is a mean and needn't be a level. Weight in a distant band can pull a mark far out, and the centre too.", "Densities of states are of both spins, and are converged to about 5%, except beside narrow peaks and in dips. Those at the Fermi level are averaged over about 0.1 eV, so beside a steep edge they take in its tail.", "The rest of the states lies in shells that aren't named, such as most elements' outer s, or in no orbital, as between the atoms. Most metals' empty p shells aren't projected on, so their neighbours' counts and shares take in part of that weight.", "The remaining notes are on the crystal's structure and ground state.", "r²SCAN can give a metal moments that are too large, or that the real one lacks, and can choose the wrong order."], "values": {"filled_shells": {"Ti 3d": {"electrons_per_atom": 2.8, "centre_eV": -1.83, "lower_mark_eV": -5.0, "upper_mark_eV": -0.3}, "Pd 4d": {"electrons_per_atom": 9.2, "centre_eV": -4.01, "lower_mark_eV": -5.3, "upper_mark_eV": -2.4}, "Ga 4s": {"electrons_per_atom": 1.2, "centre_eV": -7.14, "lower_mark_eV": -8.8, "upper_mark_eV": -2.1}, "Ga 4p": {"electrons_per_atom": 2.5, "centre_eV": -3.22, "lower_mark_eV": -6.0, "upper_mark_eV": -0.7}, "Al 3p": {"electrons_per_atom": 2.4, "centre_eV": -2.98, "lower_mark_eV": -6.0, "upper_mark_eV": -0.5}}, "states_at_the_fermi_level_per_eV_per_atom": 0.51, "mean_states_per_eV_per_atom_in_ranges_from_the_fermi_level": {"−1.5 to 0 eV": 0.64, "−0.3 to 0 eV": 0.59, "0 to 0.3 eV": 0.59, "0 to 1.5 eV": 0.92}, "shares_at_the_fermi_level_percent": {"Ti 3d": 62, "Pd 4d": 12, "Al 3p": 10, "Ga 4p": 9, "Ga 4s": 1, "the rest": 6}, "states_at_the_fermi_level_per_eV_per_atom_of_its_element": {"Ti 3d": 0.94, "Pd 4d": 0.19, "Ga 4s": 0.027, "Ga 4p": 0.26, "Al 3p": 0.31}}, "structure": {"cell": {"a": 4.399, "c": 5.472}, "sites": [["Ti", "2g", 0, 0, 0.2572], ["Pd", "1c", "1/3", "2/3", 0], ["Pd", "1f", "2/3", "1/3", 0.5], ["Ga", "1d", "1/3", "2/3", 0.5], ["Al", "1e", "2/3", "1/3", 0]], "relaxed_in": "r²SCAN", "starting_structure": "a calculated one from the Open Quantum Materials Database"}, "ground_state": {"method": "r²SCAN", "program": "our DFT code", "energy_above_hull_meV_per_atom": 20, "magnetic_order": "antiferromagnetic"}, "notes_on_the_results": {"notes": ["Within 1.5 eV of the Fermi level the density of states, per eV and atom and averaged over about 0.1 eV, is highest (1.24) at +0.85 eV. Within 1.5 eV of the Fermi level it is lowest (0.42) at −0.50 eV."]}, "run_times": {"this_property": ["Our DFT code, r²SCAN single point with density of states (24 atoms, 128 k-points, 960-point k-mesh for the density of states, spin-polarised): 3.6 min on 16 vCPUs (AMD EPYC)."]}}